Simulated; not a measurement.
{"formula": "CaCu3Ti4O12", "space_group": "Im-3", "property": "band gap and magnetic moments under pressure", "method": {"name": "r²SCAN, from cells of slightly less and more volume with the shape and atoms relaxed, at 0 K", "program": "dft", "known_error": "In our tests of r²SCAN on nine mostly stiff crystals without moments, the gap's dE/d ln V was on average 1.0 eV from the measured one and its dE/dP 7 meV per GPa, though a soft crystal's error per GPa can be many times that, and those tests say nothing of a magnet's slopes."}, "notes": ["The remaining notes are on the crystal's structure and ground state.", "r²SCAN can choose the wrong magnetic order, or give one to a crystal that really has none."], "caution": "Some of these results are doubtful; see the notes after them.", "structure": {"cell": {"a": 7.387}, "sites": [["Ca", "2a", 0, 0, 0], ["Cu", "6b", 0, 0.5, 0.5], ["Ti", "8c", 0.25, 0.25, 0.25], ["O", "24g", 0, 0.1777, 0.3032]], "relaxed_in": "r²SCAN", "starting_structure": "a measured one from the Crystallography Open Database"}, "values": {"gap_slope_with_pressure_meV_per_GPa": -0.7, "gap_slope_with_log_volume_eV": 0.16, "least_direct_gap_slope_with_log_volume_eV": 0.3, "log_moment_slope_with_log_volume": 0.22, "hydrostatic_bulk_modulus_GPa": 228}, "measured": ["The measured bulk modulus is 212 GPa, at room temperature, by x-ray diffraction under pressure, on a powder (Valim et al., Physical Review B, 2004).", "A bulk modulus that is fitted to volumes under pressure depends on how fast the fit lets it rise with pressure, and can be off by several per cent. At room temperature it also tends to lie below its value at 0 K."], "ground_state": {"method": "r²SCAN", "program": "dft", "energy_above_hull_meV_per_atom": 11, "band_gap_eV": 1.23, "magnetic_order": "antiferromagnetic"}, "notes_on_the_results": {"notes": ["With 2% less and more volume (steps of 0.02 in ln V), and the shape and atoms relaxed, in the same magnetic order, the pressure changes by +4.76 and −4.37 GPa, which is a bulk modulus of 228 GPa.", "The r²SCAN gap changes by −5 meV when squeezed and by +2 meV when stretched, so dE/d ln V is 0.16 eV and dE/dP is −0.7 meV per GPa. The two sides differ, so that slope is rough.", "The least direct gap changes by −7 meV when squeezed and by +4 meV when stretched, so its dE/d ln V is 0.30 eV and its dE/dP is −1.3 meV per GPa.", "The integral of the spin density's size, which is 0.15 μB per atom, changes by −0.45% when squeezed and by +0.43% when stretched, so d ln m/d ln V is 0.22.", "A slope of under 1 eV in the volume is within the method's error, so even its sign is unsure.", "The remaining notes are on the crystal's structure and ground state.", "Without a U, the gap in r²SCAN of a compound with moments on an open d shell can be several times too narrow."]}, "run_times": {"this_property": ["r²SCAN relaxation in a fixed cell, 3 runs (40 atoms, 5×5×5 k-mesh, spin-polarised): from 25 s (2 steps) to 28 s (3 steps) on 16 vCPUs, summing to 80 s.", "r²SCAN single point with band energies, 3 runs (40 atoms, 5×5×5 k-mesh, bands at 20 k-points, spin-polarised): 17 to 23 s each on 16 vCPUs (AMD EPYC), summing to 63 s.", "Together these used 38 vCPU-minutes."]}}